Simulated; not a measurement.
{"material": "amorphous Si₅₈Ca₃₄Al₈ oxynitride with 32% N", "family": "silicate glasses and oxynitrides", "design": {"base": "Si", "second": "Al", "second_percent": 8, "third": "Ca", "third_percent": 34, "fourth": null, "fourth_percent": 0, "nitrogen": 32}, "nominal_atomic_percent": {"Al": 3.34, "Ca": 14.19, "N": 18.65, "O": 39.63, "Si": 24.2}, "method": "One cell of this glass, which learned potentials quenched from the melt and DFT then relaxed. One cell's values scatter about the glass's. Springs kept the hot anions from pairing. So fast a quench leaves more disorder than a real glass has, and the composition may really crystallise or unmix. VASP then calculated the cells in r²SCAN+rVV10 at one k-point, without spin. A cell counts as relaxed if no force is over 0.15 eV/Å. A learned potential proposes how the ions follow a strain or a field, and directions in which it slides are pinned. That can leave one cell's modulus a fifth too high. The moduli are Voigt's averages, an upper bound. Neighbours are counted within 1.32 times the cation's usual distance to its three nearest anions, and their means are over the cations. The mean bond length averages each kind of bond's median. The formation energy is from the elements' crystals and molecules, whose runs had their own cutoff and k-meshes, with no correction. The electrons' responses are plain r²SCAN's. The spectrum is of independent electrons on a finer mesh, with the empty bands raised by HSE06's shift. Tauc's line is fitted where α is 30,000 to 200,000 per cm, and no gap is given where it ends well below the cells' lowest transitions. The index is at 633 nm, from ε∞ in a finite field, with that spectrum's dispersion.", "check_against_measurements": {"summary": "Against measurements on dense films and bulk glasses of oxides and oxynitrides, this method's mean error, and its root-mean-square error in a change, were: density 1% low and 5% (45 cases); Young's modulus 18% low and 21% (29 cases); index 1% high and 3% (34 cases); dielectric constant κ 3% low and 37% (76 cases); Tauc gap 13% low and 23% (31 cases, and 1 with no value). Over amorphous materials of all sorts, they were 1% high and 2% for 50 bond lengths, and 1% high and 13% for 53 coordination numbers. No formation energy or thermal conductivity was compared.", "properties": {"density": {"bar": "met", "least_change_taken_as_resolved": "12%"}, "Young's modulus": {"bar": "missed, with an error in a change of 21% (23% among films), against a bar of 11% and 64% for predicting no change", "least_change_taken_as_resolved": "26%"}, "refractive index": {"bar": "missed, with an error in a change of 4.1% among films, against a bar of 3.5% and 19% for predicting no change", "least_change_taken_as_resolved": "7%"}, "dielectric constant κ": {"bar": "missed, with an error in a change of 37% (45% among films), against a bar of 15% and 90% for predicting no change", "least_change_taken_as_resolved": "45%"}, "Tauc gap": {"bar": "missed, with an error in a change of 23%, against a bar of 9% and 39% for predicting no change", "least_change_taken_as_resolved": "26%"}, "mean bond length": {"bar": "missed, with an error in a change of 2.7% among films, against a bar of 2% and 22% for predicting no change", "least_change_taken_as_resolved": "4%"}, "mean coordination number": {"bar": "missed, with an error in a change of 13% (15% among films), against a bar of 10% and 69% for predicting no change", "least_change_taken_as_resolved": "17%"}}}, "atoms_in_the_cell": {"Al": 4, "Ca": 14, "N": 18, "O": 39, "Si": 23}, "density_g_per_cm3": 2.996, "youngs_modulus_gpa": 131.363, "mean_coordination": 4.829, "mean_bond_length_angstrom": 2.023, "formation_energy_ev_per_atom": -2.556, "bulk_modulus_gpa": 100.437, "shear_modulus_gpa": 51.233, "failures": [], "structure_from_the_learned_potential": {"cubic_cell_side_angstrom": 10.682, "positions_angstrom": {"Al": [[2.903, 8.911, 2.356], [4.858, 0.696, 2.074], [9.033, 5.918, 9.791], [6.58, 5.446, 8.806]], "Ca": [[2.017, 4.408, 6.403], [5.25, 7.343, 0.799], [4.708, 8.113, 7.854], [1.758, 8.037, 5.714], [0.324, 9.522, 9.93], [1.081, 4.132, 10.629], [8.133, 10.062, 1.248], [2.388, 0.602, 4.706], [7.16, 1.71, 4.467], [10.193, 7.007, 2.648], [3.818, 2.513, 9.096], [0.338, 3.059, 3.185], [8.89, 3.815, 7.579], [7.322, 0.55, 8.498]], "N": [[4.715, 3.121, 5.443], [2.397, 10.103, 0.95], [4.19, 8.354, 5.379], [8.242, 0.389, 6.205], [10.222, 7.453, 9.152], [10.519, 0.729, 0.505], [5.074, 6.16, 9.444], [8.107, 6.773, 4.183], [8.691, 8.204, 6.683], [2.142, 2.364, 1.085], [3.72, 4.263, 2.619], [7.755, 1.491, 0.057], [0.942, 0.265, 8.296], [2.934, 6.024, 4.488], [9.278, 5.312, 5.878], [6.788, 9.181, 4.562], [4.952, 2.269, 0.768], [0.186, 10.48, 5.14]], "O": [[3.152, 1.186, 6.865], [6.574, 4.395, 7.34], [7.887, 4.562, 9.566], [3.573, 4.499, 7.988], [1.197, 6.359, 7.104], [5.096, 10.242, 0.7], [9.072, 4.522, 3.116], [5.25, 5.919, 5.849], [8.607, 9.491, 9.311], [5.577, 1.796, 7.684], [3.982, 1.706, 3.285], [3.534, 0.272, 9.238], [2.079, 6.137, 9.539], [6.433, 9.448, 7.319], [5.065, 0.41, 5.338], [6.997, 4.149, 4.757], [9.355, 1.984, 4.358], [10.418, 2.101, 6.683], [9.708, 3.28, 0.909], [7.144, 8.164, 1.946], [9.68, 2.144, 9.063], [0.965, 0.718, 2.851], [6.599, 1.14, 2.382], [7.726, 6.941, 8.916], [10.57, 7.47, 4.753], [3.166, 7.172, 2.011], [2.16, 2.969, 4.576], [1.482, 2.95, 8.533], [7.154, 3.733, 1.572], [10.42, 5.014, 9.008], [1.673, 9.076, 3.551], [9.032, 5.824, 0.899], [1.206, 5.342, 2.293], [2.756, 9.197, 7.414], [3.916, 8.471, 9.999], [4.363, 9.838, 3.158], [5.494, 6.945, 3.463], [9.872, 9.318, 2.567], [3.421, 4.321, 10.617]], "Si": [[3.739, 9.945, 10.531], [8.329, 5.099, 4.509], [1.383, 0.864, 1.228], [0.702, 6.33, 8.598], [3.662, 3.159, 3.963], [9.27, 7.02, 5.553], [3.615, 3.23, 1.21], [3.603, 5.397, 9.319], [2.695, 5.738, 2.839], [0.404, 1.816, 8.188], [9.74, 0.958, 5.592], [0.268, 9.986, 3.549], [5.811, 4.411, 5.925], [9.396, 1.845, 10.678], [5.096, 9.545, 4.682], [2.517, 10.657, 7.93], [6.632, 2.235, 1.061], [6.94, 7.787, 3.5], [8.628, 4.375, 1.518], [7.583, 9.491, 6.162], [4.693, 1.62, 6.397], [4.405, 6.812, 4.74], [8.793, 8.144, 8.426]]}}, "structure_relaxed_by_dft": {"cubic_cell_side_angstrom": 10.669, "positions_angstrom": {"Al": [[2.908, 8.901, 2.352], [4.853, 0.691, 2.072], [9.021, 5.906, 9.774], [6.569, 5.426, 8.808]], "Ca": [[1.973, 4.377, 6.423], [5.251, 7.365, 0.795], [4.7, 8.089, 7.827], [1.76, 8.026, 5.703], [0.31, 9.51, 9.937], [1.075, 4.143, 10.622], [8.124, 10.048, 1.251], [2.389, 0.594, 4.693], [7.158, 1.701, 4.457], [10.186, 6.991, 2.633], [3.813, 2.524, 9.074], [0.34, 3.052, 3.177], [8.865, 3.796, 7.57], [7.28, 0.536, 8.505]], "N": [[4.706, 3.122, 5.442], [2.39, 10.095, 0.945], [4.191, 8.351, 5.375], [8.236, 0.403, 6.217], [10.207, 7.447, 9.148], [10.493, 0.727, 0.51], [5.074, 6.15, 9.456], [8.101, 6.756, 4.182], [8.692, 8.199, 6.673], [2.123, 2.37, 1.082], [3.716, 4.256, 2.614], [7.739, 1.497, 0.048], [0.945, 0.267, 8.311], [2.926, 6.028, 4.475], [9.285, 5.298, 5.872], [6.793, 9.174, 4.552], [4.937, 2.253, 0.765], [0.19, 10.464, 5.141]], "O": [[3.144, 1.185, 6.853], [6.568, 4.386, 7.339], [7.876, 4.542, 9.573], [3.567, 4.514, 7.972], [1.2, 6.364, 7.094], [5.083, 10.204, 0.704], [9.065, 4.507, 3.111], [5.249, 5.92, 5.837], [8.579, 9.473, 9.317], [5.566, 1.793, 7.681], [3.967, 1.7, 3.278], [3.542, 0.28, 9.221], [2.07, 6.129, 9.537], [6.42, 9.435, 7.306], [5.067, 0.415, 5.328], [6.991, 4.134, 4.758], [9.344, 1.98, 4.348], [10.424, 2.106, 6.67], [9.699, 3.273, 0.909], [7.148, 8.148, 1.937], [9.679, 2.153, 9.052], [0.96, 0.716, 2.85], [6.595, 1.136, 2.377], [7.718, 6.914, 8.885], [10.561, 7.474, 4.732], [3.16, 7.165, 1.993], [2.152, 2.966, 4.578], [1.494, 2.957, 8.523], [7.138, 3.73, 1.575], [10.405, 5.008, 8.983], [1.684, 9.069, 3.55], [9.024, 5.818, 0.899], [1.205, 5.327, 2.268], [2.749, 9.184, 7.402], [3.891, 8.456, 9.966], [4.363, 9.828, 3.151], [5.485, 6.949, 3.45], [9.876, 9.29, 2.543], [3.405, 4.313, 10.603]], "Si": [[3.725, 9.93, 10.51], [8.326, 5.082, 4.507], [1.372, 0.867, 1.226], [0.7, 6.33, 8.59], [3.656, 3.161, 3.958], [9.273, 7.007, 5.549], [3.604, 3.219, 1.21], [3.599, 5.4, 9.319], [2.695, 5.73, 2.827], [0.413, 1.818, 8.179], [9.735, 0.959, 5.593], [0.268, 9.965, 3.548], [5.799, 4.406, 5.924], [9.38, 1.847, 10.661], [5.101, 9.537, 4.675], [2.515, 10.645, 7.921], [6.617, 2.233, 1.057], [6.942, 7.774, 3.494], [8.616, 4.369, 1.515], [7.582, 9.486, 6.154], [4.687, 1.623, 6.385], [4.397, 6.81, 4.729], [8.777, 8.132, 8.415]]}}, "run_times": ["melt and quench on the learned potential PET-MAD-S 1.6 (with VASP's single points, to correct its pressure), 6 runs (98 to 103 atoms): 6,938 to 8,764 s each on 4 vCPUs (AMD EPYC).", "r²SCAN+rVV10 relaxation in VASP, 6 runs (98 to 103 atoms): 293 to 1,116 s each on 16 vCPUs (AMD EPYC).", "r²SCAN response to a field in VASP, 4 runs (98 to 103 atoms): 899 to 1,632 s each on 16 vCPUs (AMD EPYC, Intel Xeon).", "r²SCAN+rVV10 force constants in VASP, 4 runs (98 to 103 atoms): 409 to 888 s each on 16 vCPUs (AMD EPYC, Intel Xeon).", "r²SCAN+rVV10 elastic constants in VASP, 6 runs (98 to 103 atoms): 681 to 1,642 s each on 16 vCPUs (AMD EPYC, Intel Xeon).", "HSE06 levels in VASP, 4 runs (98 to 103 atoms): 113 to 228 s each on 16 vCPUs (AMD EPYC, Intel Xeon).", "r²SCAN optical spectrum in VASP, 4 runs (98 to 103 atoms): 574 to 938 s each on 16 vCPUs (AMD EPYC, Intel Xeon)."]}